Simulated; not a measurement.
{"formula": "Sc2TeO6", "space_group": "P321", "property": "effective masses", "method": {"name": "r²SCAN without spin–orbit coupling or phonons, as the bare bands' conductivity masses, averaged over each edge's carriers at 300 K", "program": "The DFT code and BoltzTraP2 26.3.1", "known_error": "We have no test on bands as narrow as its holes', whose masses depend strongly on the functional, and whose real carriers often hop as small polarons, while in our tests the electrons' masses of 12 semiconductors were 8% off HSE06's."}, "notes": ["A carrier's mass is the harmonic mean over directions.", "The distance to the next band is the least at one k-point, among the states within 0.1 eV of the edge.", "The remaining notes are on the crystal's structure and ground state.", "The gap in r²SCAN is typically 20 to 30% too narrow, by our tests."], "values": {"electron_mass_mₑ": 0.98, "electron_masses_by_direction_mₑ": {"in the ab plane": 0.83, "along c": 1.5}, "electron_density_of_states_mass_mₑ": 0.98, "effective_density_of_conduction_states_at_300_K_per_cm3": 2.4e+19, "conduction_bottom_at": "Γ", "distance_to_the_next_conduction_band_eV": 0.3, "hole_mass_mₑ": 11, "hole_masses_by_direction_mₑ": {"in the ab plane": 10, "along c": 12}, "hole_density_of_states_mass_mₑ": 13, "effective_density_of_valence_states_at_300_K_per_cm3": 1.2e+21, "valence_top_at": "M", "distance_to_the_next_valence_band_eV": 0.0}, "structure": {"cell": {"a": 8.762, "c": 4.81}, "sites": [["Sc", "3e", 0.3708, 0, 0], ["Sc", "3f", 0.7064, 0, 0.5], ["Te", "1a", 0, 0, 0], ["Te", "2d", "1/3", "2/3", 0.4972], ["O", "6g", 0.0904, 0.2098, 0.2192], ["O", "6g", 0.1244, 0.5806, 0.2735], ["O", "6g", 0.2226, 0.4562, 0.7206]], "relaxed_in": "r²SCAN", "starting_structure": "a calculated one from the Materials Project"}, "ground_state": {"method": "r²SCAN", "program": "dft", "energy_above_hull_meV_per_atom": 0, "magnetic_order": "none"}, "run_times": {"this_property": ["r²SCAN single point with band energies, 5 runs (27 atoms, 36 k-points): from 12 s (bands at 31 k-points) to 83 s (bands at 320 k-points) on 16 vCPUs (AMD EPYC), summing to 4.2 min.", "BoltzTraP2, band interpolation and Boltzmann transport (27 atoms, 9 bands, 294 irreducible k-points): 5 s on 4 vCPUs (AMD EPYC).", "Together these used 68 vCPU-minutes."]}}